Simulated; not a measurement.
{"formula": "Am2Ge", "space_group": "P-62m", "property": "Bader charges", "method": {"name": "r²SCAN, with Bader's analysis of the density", "program": "our DFT code", "known_error": "In our tests on over 100 crystals, our DFT code's and VASP's mean charges of an element differed by 0.01 e in the median, and by about 0.3 e at most, in perchlorates, where our DFT code's match a calculation with all the electrons."}, "notes": ["Sites are numbered by element in the order of the structure's list, and are given only where an element's atoms differ by 0.05 e or more.", "A Bader charge is not an oxidation state: in a salt it's usually smaller, and in an alloy it also counts how the atoms share the space.", "Our own script averages the atoms' charges, and gives any maximum of the density on a bond between two like atoms of a non-metal or metalloid to those atoms.", "Electrons between the atoms, as in an electride, count as an atom's unless the density has a maximum there.", "The values leave out spin–orbit coupling.", "The remaining notes are on the crystal's structure and ground state.", "Nearly all the compounds of Am from which the hull is built are copies of like elements' compounds, so a missing competing phase is likelier than usual.", "A partly filled 5f shell has several states in r²SCAN, and a calculation can end in one that is up to 0.1 eV per atom above the lowest, with another gap and another ranking of the magnetic orders. In our tests, r²SCAN's volumes for metals with moments on americium ran from 4 to 15% too large. In our tests against measurement, r²SCAN bound trivalent americium too weakly, by about 0.8 eV for each Am atom, and tetravalent by 0.4. So it can make americium divalent where it really isn't.", "The ground state's moments on americium are the spins alone, without the orbital moments that spin–orbit coupling brings. In trivalent americium, the usual kind, the orbital moment cancels the spin, so americium may really have no moment.", "DFT can miss strong correlation in the 5f bands of americium, so the real states at the Fermi level may be quite different.", "r²SCAN can give a metal moments that are too large, or that the real one lacks, and can choose the wrong order."], "caution": "The crystal's structure or ground state is in some doubt; see the notes after the results.", "values": {"mean_charges_e": {"Am": 0.85, "Ge": -1.69}, "charges_of_unlike_sites_e": {"Am1": 0.93, "Am2": 0.76}, "mean_basin_volumes_Å3": {"Am": 25.7, "Ge": 30.3}}, "structure": {"cell": {"a": 7.93, "c": 4.508}, "sites": [["Am", "3f", 0.4083, 0, 0], ["Am", "3g", 0.7398, 0, 0.5], ["Ge", "1a", 0, 0, 0], ["Ge", "2d", "1/3", "2/3", 0.5]], "relaxed_in": "r²SCAN", "starting_structure": "a guess, made by putting other elements into another crystal's structure, with its cell estimated from like compounds, by learned potentials and a fit to DFT's volumes"}, "ground_state": {"method": "r²SCAN", "program": "our DFT code", "energy_above_hull_meV_per_atom": 12, "magnetic_order": "ferromagnetic"}, "notes_on_the_results": {"notes": ["The remaining notes are on the crystal's structure and ground state.", "The crystal lies 12 meV per atom above another structure of this formula, one built by analogy with a form of Eu₂Ge, in space group Pnma.", "Spin–orbit coupling takes the ground state's density of states at the Fermi level from 0.81 to 1.06 per eV per atom. So large a change may come from a sharp peak, and is then unreliable."]}, "run_times": {"this_property": ["Our DFT code, r²SCAN single point with Bader charges (9 atoms, 539 k-points, spin-polarised): 76 s on 16 vCPUs (Intel Xeon)."]}}